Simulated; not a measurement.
{"material": "amorphous SiO₂/largely crystalline HfO₂ with an oxide layer of 50% Dy and 50% Zr, at 10.9×10¹⁴ cations/cm²", "family": "thinner and thicker dipole layers between amorphous silica and largely crystalline hafnia", "design": {"dopant": "Dy", "codopant": "Zr", "share": 50, "cations": 12}, "added_cations_1e14_per_cm2": {"Dy": 5.44, "Zr": 5.44}, "method": "Learned potentials made this structure. NEP89 quenched the two films, and PET-MAD relaxed them, and then, with every mass set to 25 u, melted the middle of the stack at 5000 K, held it at 3200 K for 4.5 ps, cooled it to 1400 K in 9 ps and then to 100 K, and relaxed it. r²SCAN in our DFT code at 500 eV (PAW, Γ point, dipole correction) then relaxed it for up to 12 steps, towards 0.12 eV/Å. Atoms tagged 0 stayed where the potentials put them, and those tagged 2 moved as one body. The undoped stacks' and crystalline oxides' values were calculated beforehand in our DFT code, with the same PAW files. A threshold shift is the vacuum step of a blank, which is the same stack with a layer of HfO₂, less this stack's. The learned potential is poor for open 4f shells, so it melted Y in place of Dy, and only the DFT relaxation tells the two apart. There Dy is trivalent, with its 4f electrons held in the core, so their levels are left out of the gap. The blank's layer has as many cations as this one. What HSE06 adds to the blank is taken from a blank with eight. No cell was tested for whether bonds still join the silica to the hafnia.", "check_against_measurements": "At this dose the method failed its check. With La, Al and Y, mean shifts from the blank were 0.37 V off, where predicting no shift gives 0.29, though the three came out in the measured order. From the stack with no layer, which wasn't the check's zero, they were 0.20 V off. The measured values were interpolated or scaled from other doses, and the other elements and quantities are unchecked at this one. Measured with Dy alone, in other stacks: about −0.25 V from a 1 nm cap, of which an unknown share reached the interface (Van Elshocht et al., Journal of Vacuum Science and Technology B 27, 209, 2009). No measured shift was compared for Zr.", "limits": "There is no silicon channel, gate metal or fixed charge, and the layer was put at the interface by hand. The potentials have no explicit long-range electrostatics. PET-MAD's energies favour large dipoles more than r²SCAN's do, so it probably exaggerates differences between layers. The slab's free faces can set its gap. The melt's height is fixed by an assumed volume for each oxide, which the added thickness mostly repeats.", "note": "This is one small glass. Its step scatters from glass to glass by 0.6 to 1.2 V, depending on the layer, so only the mean of many is a prediction. A state's shares are as our DFT code divides it among the atoms, and another division would give other shares.", "caution": "Some of these results are doubtful; see the notes after them.", "zero_of_the_shifts": "The blank only adds HfO₂ to HfO₂, which should shift nothing, yet its vacuum step lies 0.41 ± 0.05 V from that of the stack with no layer, for an unknown cause. So the zero of these shifts is unsure by about that much, and those from the blank were mostly more negative than the measured ones. This layer's mean shift is negative from the blank and positive from the stack with no layer, so the calculation doesn't show which way it moves a threshold.", "threshold_shift_of_all_cells_V": {"mean": -0.297, "standard_error": 0.068, "cells": 128, "mean_from_the_stack_with_no_layer": 0.113}, "r2SCAN": {"vacuum_step_hafnia_less_silica_eV": -0.802, "slab_gap_eV": 4.27, "highest_filled_state_shares": {"Si": 0.0, "O": 0.95, "Hf": 0.04, "Zr": 0.01, "Dy": 0.0}, "lowest_empty_state_shares": {"Si": 0.01, "O": 0.39, "Hf": 0.11, "Zr": 0.45, "Dy": 0.03}, "threshold_shift_V": -0.513, "largest_force_left_eV_per_angstrom": 0.119, "dopants": {"Dy": {"effective_coordination_number": 5.87, "oxygen_bond_angstrom": 2.295, "share_of_its_oxygens_on_Si": 0.43, "share_of_its_oxygens_on_Hf": 0.46}, "Zr": {"effective_coordination_number": 5.46, "oxygen_bond_angstrom": 2.099, "share_of_its_oxygens_on_Si": 0.25, "share_of_its_oxygens_on_Hf": 0.5}}, "Si_O_Si_bridges": 41, "oxygens_on_one_Si": 14, "O_O_bonds": 0}, "structure_from_the_learned_potentials": {"cell_angstrom": [10.5, 10.5, 30.0], "elements": "Si Si Si Si O Si O O O O O O O O Si O Si O O O O Si Si O Si O Si Si O Si O Si O O Si O O Si Si O Si O O O Si O Si O O O O O O O O Si O O O Si O O O O O O Si O O O Si O O O O Hf Hf Hf O O Hf O Hf O Hf O O Hf O O Hf Hf O O Hf Hf O O Hf Hf O O O O Hf O O Hf O Hf O O Hf O O O O O O O Hf O O O O Hf Hf O O O O O Hf Hf O O O O O O O O Hf Hf O Zr O O O O O Dy O O O Dy O O Zr O Zr Zr O O Dy O O Dy O Zr O O Dy Zr Dy O O", "tags": "101101010100101010011001100100000010100100011100110111110010110101011110122222222111122111122121111111221112212121212212111211212211122212122222111111111111111111111111111111111", "positions_angstrom": [[6.734, 9.848, 15.796], [0.029, 0.477, 6.136], [3.175, 2.585, 11.663], [1.27, 1.03, 9.736], [0.359, 4.674, 5.496], [8.954, 2.193, 10.891], [9.82, 3.483, 7.519], [7.73, 1.098, 11.319], [0.684, 6.24, 7.706], [7.304, 8.999, 11.76], [0.181, 1.954, 5.484], [3.672, 9.9, 7.788], [10.476, 7.413, 9.96], [10.15, 7.222, 5.507], [4.281, 4.11, 9.359], [7.643, 7.976, 5.585], [10.317, 6.089, 9.049], [6.54, 6.491, 7.383], [8.519, 3.264, 5.216], [7.374, 9.835, 14.304], [4.149, 2.032, 15.893], [5.299, 6.483, 8.395], [2.772, 0.63, 7.186], [2.428, 3.213, 19.401], [7.238, 10.126, 10.624], [7.267, 3.893, 7.438], [9.726, 9.904, 8.657], [3.668, 8.806, 16.023], [4.418, 3.445, 7.887], [9.18, 8.419, 6.012], [9.658, 9.838, 5.336], [4.358, 3.107, 6.317], [4.987, 6.878, 5.305], [2.139, 1.494, 8.414], [1.728, 4.965, 10.822], [1.559, 10.446, 6.344], [3.539, 9.463, 10.548], [0.732, 6.16, 6.076], [6.57, 6.749, 5.795], [5.87, 10.292, 9.732], [3.713, 6.039, 5.967], [9.44, 8.628, 7.631], [3.912, 6.239, 7.571], [4.322, 3.018, 10.598], [4.491, 9.432, 9.27], [5.425, 5.262, 9.47], [8.556, 4.02, 8.393], [9.779, 0.637, 7.58], [7.532, 9.111, 17.016], [9.599, 7.016, 12.38], [2.232, 6.563, 5.574], [10.413, 1.784, 10.246], [2.88, 4.861, 9.705], [0.927, 8.824, 12.095], [8.322, 3.19, 9.779], [0.404, 7.43, 11.553], [7.074, 5.351, 5.145], [8.817, 5.601, 8.716], [9.253, 2.682, 12.409], [9.993, 3.36, 5.907], [0.358, 4.842, 9.989], [2.333, 1.286, 11.04], [3.708, 4.437, 5.619], [0.684, 10.036, 9.425], [3.584, 1.677, 6.228], [3.768, 2.3, 13.153], [7.146, 3.866, 5.813], [1.161, 3.841, 17.33], [5.12, 7.943, 9.044], [8.486, 9.944, 9.621], [4.272, 3.089, 14.627], [5.812, 2.971, 5.583], [0.648, 0.334, 21.175], [0.663, 6.715, 24.802], [7.667, 6.715, 24.795], [4.166, 0.096, 23.325], [5.916, 2.76, 24.425], [7.666, 0.098, 23.326], [5.916, 4.231, 23.032], [9.418, 6.76, 22.84], [9.415, 2.76, 24.432], [7.629, 0.318, 21.129], [2.397, 1.758, 20.807], [9.644, 5.751, 19.162], [0.571, 9.634, 19.356], [5.917, 6.759, 22.839], [9.416, 4.231, 23.041], [4.158, 4.38, 19.635], [2.334, 8.567, 19.21], [5.777, 8.738, 19.029], [7.708, 9.717, 19.28], [7.666, 5.346, 23.322], [7.662, 3.908, 24.852], [0.616, 2.912, 21.018], [0.666, 5.348, 23.328], [2.62, 5.395, 16.732], [9.587, 3.127, 19.038], [9.37, 8.343, 18.908], [5.763, 2.238, 17.418], [0.689, 4.376, 19.512], [1.116, 1.46, 16.261], [4.21, 2.921, 21.09], [2.412, 1.511, 22.843], [2.415, 9.484, 23.041], [9.414, 1.769, 20.721], [9.417, 0.456, 19.11], [1.944, 0.707, 19.037], [0.664, 0.098, 23.328], [5.918, 1.508, 22.842], [5.864, 7.184, 20.755], [2.412, 6.762, 22.844], [7.479, 3.395, 17.151], [4.166, 5.347, 23.324], [5.786, 5.974, 19.124], [4.168, 6.713, 24.798], [4.128, 0.374, 21.05], [9.415, 9.482, 23.036], [4.167, 3.906, 24.851], [4.123, 8.205, 20.881], [5.917, 9.48, 23.035], [5.978, 1.817, 20.69], [4.126, 5.699, 21.19], [7.675, 5.718, 21.163], [0.665, 1.466, 24.803], [1.971, 3.706, 11.873], [9.371, 7.024, 20.704], [2.416, 2.76, 24.428], [9.731, 8.482, 14.974], [7.664, 9.157, 24.853], [0.663, 9.158, 24.853], [0.764, 5.626, 21.17], [7.714, 2.877, 20.908], [2.387, 7.097, 20.691], [2.414, 8.01, 24.429], [4.166, 9.155, 24.852], [0.666, 3.908, 24.855], [6.65, 0.926, 18.833], [7.666, 1.465, 24.802], [0.568, 8.164, 20.866], [4.165, 1.464, 24.797], [2.416, 4.233, 23.039], [9.415, 1.511, 22.846], [5.916, 8.009, 24.425], [9.415, 8.009, 24.426], [3.642, 7.238, 16.547], [8.251, 8.066, 13.385], [5.67, 5.405, 16.154], [4.267, 1.392, 18.555], [3.524, 9.859, 17.21], [3.15, 4.256, 14.962], [9.047, 3.532, 14.99], [7.687, 1.669, 13.977], [7.645, 8.218, 20.73], [3.914, 3.944, 17.571], [5.859, 3.338, 19.237], [9.618, 2.498, 16.91], [5.915, 3.28, 14.399], [5.329, 8.944, 15.663], [9.825, 7.566, 16.884], [1.636, 6.316, 11.693], [2.606, 2.123, 17.497], [3.963, 9.763, 19.251], [0.454, 9.367, 17.171], [6.642, 0.953, 16.03], [2.643, 9.847, 12.5], [7.389, 6.52, 14.104], [8.137, 6.305, 16.793], [7.743, 4.475, 19.28], [0.872, 6.42, 16.576], [0.577, 10.137, 15.266], [2.673, 9.165, 14.78], [2.466, 5.748, 19.032], [6.028, 7.184, 17.232], [7.348, 4.924, 15.415], [0.396, 2.615, 13.866], [1.291, 0.717, 13.597], [9.513, 1.004, 14.964]]}, "structure_after_r2SCAN": {"cell_angstrom": [10.5, 10.5, 30.0], "elements": "Si Si Si Si O Si O O O O O O O O Si O Si O O O O Si Si O Si O Si Si O Si O Si O O Si O O Si Si O Si O O O Si O Si O O O O O O O O Si O O O Si O O O O O O Si O O O Si O O O O Hf Hf Hf O O Hf O Hf O Hf O O Hf O O Hf Hf O O Hf Hf O O Hf Hf O O O O Hf O O Hf O Hf O O Hf O O O O O O O Hf O O O O Hf Hf O O O O O Hf Hf O O O O O O O O Hf Hf O Zr O O O O O Dy O O O Dy O O Zr O Zr Zr O O Dy O O Dy O Zr O O Dy Zr Dy O O", "tags": "101101010100101010011001100100000010100100011100110111110010110101011110122222222111122111122121111111221112212121212212111211212211122212122222111111111111111111111111111111111", "positions_angstrom": [[6.51, 9.955, 15.413], [0.029, 0.477, 6.136], [3.092, 2.561, 11.534], [1.206, 1.038, 9.673], [0.359, 4.674, 5.496], [8.91, 2.187, 10.818], [9.82, 3.483, 7.519], [7.67, 1.097, 11.251], [0.684, 6.24, 7.706], [7.186, 8.929, 11.503], [0.181, 1.954, 5.484], [3.672, 9.9, 7.788], [10.453, 7.422, 9.944], [10.15, 7.222, 5.507], [4.272, 4.14, 9.339], [7.643, 7.976, 5.585], [10.307, 6.098, 9.039], [6.54, 6.491, 7.383], [8.519, 3.264, 5.216], [7.163, 9.912, 13.937], [3.92, 2.123, 15.61], [5.299, 6.483, 8.395], [2.772, 0.63, 7.186], [2.156, 3.451, 18.994], [7.164, 10.157, 10.498], [7.267, 3.893, 7.438], [9.726, 9.904, 8.657], [3.459, 8.939, 15.7], [4.418, 3.445, 7.887], [9.18, 8.419, 6.012], [9.658, 9.838, 5.336], [4.358, 3.107, 6.317], [4.987, 6.878, 5.305], [2.139, 1.494, 8.414], [1.717, 4.997, 10.794], [1.559, 10.446, 6.344], [3.504, 9.433, 10.502], [0.732, 6.16, 6.076], [6.57, 6.749, 5.795], [5.804, 10.364, 9.624], [3.713, 6.039, 5.967], [9.44, 8.628, 7.631], [3.912, 6.239, 7.571], [4.275, 3.008, 10.527], [4.467, 9.427, 9.237], [5.439, 5.264, 9.466], [8.556, 4.02, 8.393], [9.779, 0.637, 7.58], [7.288, 9.212, 16.638], [9.47, 6.879, 12.296], [2.232, 6.563, 5.574], [10.344, 1.779, 10.14], [2.901, 4.938, 9.707], [0.712, 8.811, 12.124], [8.252, 3.185, 9.739], [0.295, 7.386, 11.56], [7.074, 5.351, 5.145], [8.817, 5.601, 8.716], [9.198, 2.724, 12.294], [9.993, 3.36, 5.907], [0.361, 4.846, 9.949], [2.271, 1.274, 10.928], [3.708, 4.437, 5.619], [0.672, 10.018, 9.426], [3.584, 1.677, 6.228], [3.67, 2.208, 12.99], [7.146, 3.866, 5.813], [0.908, 3.993, 16.902], [5.134, 7.952, 9.025], [8.443, 10.021, 9.538], [4.077, 3.156, 14.345], [5.812, 2.971, 5.583], [0.342, 0.562, 20.715], [0.384, 6.943, 24.343], [7.387, 6.942, 24.336], [3.886, 0.324, 22.866], [5.636, 2.988, 23.966], [7.386, 0.325, 22.867], [5.636, 4.459, 22.574], [9.138, 6.987, 22.381], [9.135, 2.988, 23.973], [7.388, 0.539, 20.677], [2.129, 1.982, 20.36], [9.435, 6.04, 18.649], [0.312, 9.849, 18.936], [5.637, 6.986, 22.38], [9.137, 4.459, 22.582], [3.902, 4.588, 19.202], [2.076, 8.803, 18.81], [5.535, 8.9, 18.629], [7.431, 9.894, 18.874], [7.387, 5.573, 22.863], [7.382, 4.136, 24.394], [0.342, 3.135, 20.576], [0.386, 5.575, 22.869], [2.342, 5.545, 16.346], [9.311, 3.385, 18.631], [9.093, 8.584, 18.55], [5.505, 2.361, 17.046], [0.424, 4.593, 19.065], [0.874, 1.626, 15.847], [3.943, 3.148, 20.664], [2.133, 1.739, 22.384], [2.135, 9.712, 22.582], [9.135, 2.002, 20.274], [9.132, 0.723, 18.576], [1.642, 0.938, 18.594], [0.384, 0.326, 22.869], [5.638, 1.736, 22.383], [5.602, 7.391, 20.31], [2.132, 6.99, 22.385], [7.223, 3.48, 16.802], [3.886, 5.574, 22.865], [5.505, 6.16, 18.697], [3.888, 6.94, 24.339], [3.851, 0.587, 20.645], [9.135, 9.71, 22.577], [3.887, 4.133, 24.392], [3.86, 8.417, 20.458], [5.637, 9.708, 22.576], [5.695, 2.042, 20.258], [3.836, 5.921, 20.74], [7.422, 5.931, 20.687], [0.385, 1.693, 24.344], [1.916, 3.688, 11.773], [9.112, 7.241, 20.269], [2.136, 2.987, 23.969], [9.457, 8.516, 14.708], [7.384, 9.384, 24.394], [0.383, 9.385, 24.394], [0.479, 5.846, 20.71], [7.438, 3.102, 20.44], [2.118, 7.312, 20.249], [2.135, 8.238, 23.97], [3.887, 9.382, 24.393], [0.386, 4.136, 24.396], [6.343, 1.074, 18.428], [7.386, 1.693, 24.343], [0.306, 8.382, 20.445], [3.885, 1.691, 24.338], [2.136, 4.46, 22.58], [9.135, 1.739, 22.387], [5.636, 8.236, 23.966], [9.135, 8.237, 23.967], [3.433, 7.372, 16.193], [8.077, 8.055, 13.146], [5.422, 5.46, 15.814], [3.982, 1.618, 18.243], [3.363, 10.025, 16.856], [2.879, 4.268, 14.57], [8.796, 3.526, 14.744], [7.544, 1.754, 13.679], [7.378, 8.433, 20.344], [3.624, 4.119, 17.162], [5.595, 3.546, 18.802], [9.28, 2.418, 16.656], [5.71, 3.379, 14.134], [5.094, 9.07, 15.268], [9.543, 7.628, 16.622], [1.576, 6.322, 11.699], [2.334, 2.319, 17.11], [3.738, 9.952, 18.871], [0.221, 9.468, 16.815], [6.408, 1.054, 15.667], [2.465, 9.894, 12.355], [7.092, 6.582, 13.83], [7.851, 6.371, 16.496], [7.474, 4.705, 18.797], [0.614, 6.566, 16.171], [0.293, 10.17, 14.912], [2.427, 9.269, 14.506], [2.197, 5.962, 18.567], [5.767, 7.296, 16.802], [7.107, 4.956, 15.1], [0.321, 2.736, 13.814], [1.041, 0.807, 13.307], [9.248, 0.983, 14.747]]}, "notes_on_the_results": {"known_limit": "Where our DFT code holds a lanthanide's 4f shell in the core, it uses pslibrary's PAW files with an added f projector. That projector was set by agreement with VASP, so a repeat in VASP isn't wholly independent. "}, "run_times": ["melt and quench of 2 cells with the learned potential PET-MAD, 64 runs (177 atoms): 2,281 to 5,021 s each on 4 vCPUs (AMD EPYC, Intel Xeon).", "r²SCAN relaxation in our DFT code, 128 runs (177 atoms): 111 to 1,542 s each on 16 vCPUs (AMD EPYC, Intel Xeon).", "HSE06 single point in our DFT code, 4 runs (177 atoms): 526 to 774 s each on 16 vCPUs (AMD EPYC)."]}